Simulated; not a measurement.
{"formula": "Hg2InCl", "space_group": "Cmcm", "property": "relaxed structure and formation energy", "method": {"name": "r²SCAN+rVV10", "program": "our DFT code"}, "notes": ["The values with spin–orbit coupling rest on a further run, with no atom moved. All the others leave it out. In our tests on six compounds, our DFT code and VASP differed by 0.01 eV per atom on average in the coupling's effect on the formation energy.", "The hull is built from a list of measured and predicted phases of these elements, in the same method. Most of those were relaxed by a learned potential and then loosely by DFT, which in a few left the potential's cell as it was.", "The states at the Fermi level are averaged over about 0.1 eV.", "A label such as Hg1 counts that element's sites, in the structure's order.", "The formation energy is relative to solid Hg, fcc In and Cl₂ molecules."], "caution": "Some of these results are doubtful; see the notes after them.", "structure": {"cell": {"a": 4.189, "b": 23.169, "c": 4.405}, "sites": [["Hg", "4c", 0, 0.0605, 0.25], ["Hg", "4c", 0, 0.4408, 0.25], ["In", "4c", 0, 0.8255, 0.25], ["Cl", "4c", 0, 0.7045, 0.25]], "relaxed_in": "r²SCAN+rVV10", "before_relaxation": {"source": "a calculated one from the Alexandria database", "space_group": "Cmcm", "cell": {"a": 4.316, "b": 25.03, "c": 4.505}, "sites": [["Hg", "4c", 0, 0.0489, 0.25], ["Hg", "4c", 0, 0.4255, 0.25], ["In", "4c", 0, 0.819, 0.25], ["Cl", "4c", 0, 0.7039, 0.25]]}}, "values": {"formation_energy_eV_per_atom": -0.482, "energy_above_hull_meV_per_atom": 27, "cohesive_energy_eV_per_atom": 1.84, "band_gap_eV": 0.0, "states_at_fermi_level_per_eV_per_atom": 0.13, "unenhanced_sommerfeld_coefficient_mJ_per_K2_per_mol_of_atoms": 0.3, "density_g_per_cm3": 8.57, "volume_Å3_per_atom": 26.72, "magnetic_order": "none", "formation_energy_with_spin_orbit_eV_per_atom": -0.468, "band_gap_with_spin_orbit_eV": 0.0, "states_at_fermi_level_with_spin_orbit_per_eV_per_atom": 0.13, "dimensions_of_bonding": 3, "is_polar": false, "nearest_neighbours_Å": {"In–Cl": 2.8, "Hg–Hg": 3.04}, "neighbours": {"Hg1": "8 Hg (4 at 3.04, 2 at 3.48 and 2 at 3.57 Å) and 2 In at 3.44 Å", "Hg2": "8 Hg (4 at 3.04, 2 at 3.48 and 2 at 3.52 Å) and 2 In at 3.40 Å", "In": "5 Cl (1 at 2.80 and 4 at 3.12 Å) and 4 Hg (2 at 3.40 and 2 at 3.44 Å)", "Cl": "5 In (1 at 2.80 and 4 at 3.12 Å) [ClIn₅ square pyramid]"}, "lowest_mixture_of_other_formulas": [{"formula": "Hg15In", "space_group": "P4/mmm", "share_of_atoms": 0.508, "formation_energy_eV_per_atom": -0.006, "structure_is_by_analogy": true}, {"formula": "In7Cl9", "space_group": "Pa-3", "share_of_atoms": 0.444, "formation_energy_eV_per_atom": -1.137, "structure_is_from": "the Materials Project"}, {"formula": "HgIn", "space_group": "R-3m", "share_of_atoms": 0.048, "formation_energy_eV_per_atom": -0.027, "structure_is_from": "the Materials Project"}], "energy_above_that_mixture_meV_per_atom": 27}, "notes_on_the_results": {"notes": ["DFT reaches this structure both by itself and after a learned potential has taken the relaxation's first steps. No distortion of lower symmetry was looked for, except any that an order of spins or orbitals brings, so the crystal may be unstable against one.", "In a separate calculation of its elastic constants at 0 K, a strain lowered the structure's energy, so it came out mechanically unstable. These values are for it undistorted.", "Through its 5 Cl, In shares edges with 8 In, and corners with 4 In (In–Cl–In 154°). That count leaves out Hg.", "Another structure of this formula, one from Alexandria in space group P2_1/m, lies 1 meV per atom above the crystal, which counts as a tie, and has nearly the same volume.", "No lower state came from starting with parallel spins.", "Its electrons could fill whole bands, but these overlap the next by at least 1.70 eV."], "on_the_method": {"known_error": "On compounds with a large volume per atom in our tests, it missed measured formation enthalpies by 0.06 eV per atom and volumes by 1.7% on average. Its competing phases and elements may have used any of our builds. Put on one zero, their energies agreed within 0.13 meV per atom in nine of ten, but about one magnetic run in fifty ended in another state."}}, "run_times": {"relaxation_and_ground_state": ["The learned potential PET-MAD, first guess at the structure, which DFT may not use (8 atoms): 12 s on 4 vCPUs (AMD EPYC).", "Our DFT code, r²SCAN+rVV10 single point, 5 runs (8 atoms): from 8 s (160 k-points, light settings) to 13 s (160 k-points, spin-polarised, light settings) on 4 vCPUs (AMD EPYC), summing to 55 s.", "Our DFT code, r²SCAN+rVV10 relaxation, 4 runs (8 atoms): from 7 s (80 k-points, 6 steps) to 22 s (480 k-points, 9 steps) on 16 vCPUs, summing to 48 s.", "Our DFT code, r²SCAN+rVV10 relaxation (8 atoms, 80 k-points, 6 steps): 15 s on 4 vCPUs (AMD EPYC).", "Our DFT code, r²SCAN+rVV10 single point with band energies (8 atoms, 200 k-points, bands at 236 k-points): 16 s on 16 vCPUs (AMD EPYC).", "Our DFT code, r²SCAN+rVV10 single point with density of states (8 atoms, 100 k-points, 800-point k-mesh for the density of states): 14 s on 16 vCPUs (AMD EPYC).", "Our DFT code, r²SCAN+rVV10+SOC single point with density of states (8 atoms, 100 k-points, 800-point k-mesh for the density of states): 26 s on 16 vCPUs (AMD EPYC).", "Together these used 33 vCPU-minutes."]}}